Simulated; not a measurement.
{"material": "Sb(0001) on Ni₂Si(100) (Co₂Si structure)", "family": "metal films on silicides and a germanide", "design": {"metal": "Sb(0001)", "substrate": "Ni2Si(100)"}, "interface": "Sb(0001) on Ni₂Si(100) (Co₂Si structure)", "metal_structure": "α-arsenic", "model": "A clean film on a clean face, at 0 K. It is strained to a common cell with at least six of its atoms to a layer, and never to a smaller one or a multiple of that, even where the two lattices match, so it usually meets the face at many different sites. The work of adhesion is the work to part them, or twice the metal's surface energy if that is less. The contact angle follows from it by the Young–Dupré equation.", "method": "r²SCAN+rVV10 with PAW at 450 eV, in the DFT code. The learned potential PET-MAD searched for the face's reconstruction and the film's placing, and DFT relaxed the lowest that it found, with the ceramic's lower half held and the film's outer layers rigid. There is no dipole correction. Each material's crystal and surface energy, and an insulator's band edges, were calculated once beforehand, and aren't among this design's timed runs.", "check_against_measurements": {"summary": "No measurement of wetting was found for these crystals, so the values are unchecked. On insulating oxides and halides, the same method's changes were 0.73 J/m² off, against 0.84 for predicting none.", "properties": {}}, "work_of_adhesion_J_per_m2": 0.6, "work_to_part_J_per_m2": 1.46, "work_to_part_before_sides_relax_J_per_m2": 1.78, "work_to_part_by_PET_MAD_J_per_m2": 1.12, "contact_angle_degrees": 0, "metal_surface_energy_J_per_m2": 0.3, "ceramic_surface_energy_mean_of_both_faces_J_per_m2": 2.29, "first_layer_above_highest_ceramic_atom_angstrom": 1.92, "first_layer_to_nearest_ceramic_atom": {"Sb–Ni": {"least_angstrom": 2.39, "mean_angstrom": 2.48}, "Sb–Si": {"least_angstrom": 2.79, "mean_angstrom": 3.23}}, "in_the_top_angstrom_of_a_cell_of_the_bare_face": "2 Ni and 2 Si", "area_angstrom2": 129.2, "film_principal_strains": [0.0593, -0.0601], "angle_as_laid_between_film_shortest_in_plane_bond_and_face_shortest_repeat_degrees": 25.3, "k_mesh": [3, 2, 1], "crystals": ["Ni₂Si is indexed in Pnma, with a = 4.908 Å, b = 3.693 Å, c = 6.997 Å, as DFT relaxed it. It started from the Crystallography Open Database's entry 2310985, which PET-MAD relaxed first.", "Sb is indexed in R-3m, with a = 4.328 Å, c = 11.344 Å, as DFT relaxed it. It started from the Crystallography Open Database's entry 9009655, which PET-MAD relaxed first."], "structure_relaxed_by_PET_MAD": {"cell_angstrom": [[3.693, 6.997, 0.0], [-14.773, 6.997, 0.0], [0.0, 0.0, 31.347]], "elements": ["Ni", "Ni", "Ni", "Ni", "Ni", "Ni", "Ni", "Ni", "Ni", "Ni", "Si", "Si", "Si", "Si", "Si", "Si", "Si", "Si", "Si", "Si", "Ni", "Ni", "Ni", "Ni", "Ni", "Ni", "Ni", "Ni", "Ni", "Ni", "Ni", "Ni", "Ni", "Ni", "Ni", "Ni", "Ni", "Ni", "Ni", "Ni", "Si", "Si", "Si", "Si", "Si", "Si", "Si", "Si", "Si", "Si", "Ni", "Ni", "Ni", "Ni", "Ni", "Ni", "Ni", "Ni", "Ni", "Ni", "Ni", "Ni", "Ni", "Ni", "Ni", "Ni", "Ni", "Ni", "Ni", "Ni", "Si", "Si", "Si", "Si", "Si", "Si", "Si", "Si", "Si", "Si", "Ni", "Ni", "Ni", "Ni", "Ni", "Ni", "Ni", "Ni", "Ni", "Ni", "Ni", "Ni", "Ni", "Ni", "Ni", "Ni", "Ni", "Ni", "Ni", "Ni", "Si", "Si", "Si", "Si", "Si", "Si", "Si", "Si", "Si", "Si", "Ni", "Ni", "Ni", "Ni", "Ni", "Ni", "Ni", "Ni", "Ni", "Ni", "Sb", "Sb", "Sb", "Sb", "Sb", "Sb", "Sb", "Sb", "Sb", "Sb", "Sb", "Sb", "Sb", "Sb", "Sb", "Sb", "Sb", "Sb", "Sb", "Sb", "Sb", "Sb", "Sb", "Sb", "Sb", "Sb", "Sb", "Sb", "Sb", "Sb", "Sb", "Sb", "Sb", "Sb", "Sb", "Sb", "Sb", "Sb", "Sb", "Sb", "Sb", "Sb", "Sb", "Sb", "Sb", "Sb", "Sb", "Sb"], "positions_angstrom": [[-10.159, 9.152, 5.5], [-6.466, 9.152, 5.5], [-2.773, 9.152, 5.5], [0.921, 2.156, 5.5], [-2.773, 2.156, 5.5], [-13.852, 6.636, 6.156], [-10.159, 6.636, 6.156], [-6.466, 6.636, 6.156], [0.921, 6.636, 6.156], [-2.772, 6.636, 6.156], [-10.159, 11.343, 6.143], [-6.465, 11.343, 6.143], [-6.465, 4.346, 6.143], [0.921, 4.346, 6.143], [-2.772, 4.346, 6.143], [-8.312, 7.923, 6.118], [-4.619, 7.923, 6.118], [-0.926, 7.923, 6.118], [-12.006, 7.923, 6.118], [-0.926, 0.926, 6.118], [-8.312, 10.128, 6.807], [-4.619, 10.128, 6.807], [-4.619, 3.131, 6.807], [-12.005, 10.128, 6.807], [-0.926, 3.131, 6.807], [-8.312, 12.535, 7.31], [-8.312, 5.539, 7.31], [-4.619, 5.539, 7.31], [2.768, 5.539, 7.31], [-0.926, 5.539, 7.31], [-10.158, 8.48, 7.817], [-6.465, 8.48, 7.817], [-2.772, 8.48, 7.817], [-13.851, 8.48, 7.817], [-2.772, 1.484, 7.817], [-10.157, 10.957, 8.434], [-6.464, 10.957, 8.434], [-6.464, 3.96, 8.434], [0.922, 3.96, 8.434], [-2.771, 3.96, 8.434], [-10.159, 13.256, 8.528], [-10.159, 6.26, 8.528], [-6.465, 6.26, 8.528], [0.921, 6.26, 8.528], [-2.772, 6.26, 8.528], [-8.31, 9.693, 9.004], [-4.617, 9.693, 9.004], [-4.617, 2.696, 9.004], [-12.004, 9.693, 9.004], [-0.924, 2.696, 9.004], [-8.312, 7.434, 9.233], [-4.618, 7.434, 9.233], [-0.925, 7.434, 9.233], [-12.005, 7.434, 9.233], [2.768, 7.434, 9.233], [-8.31, 11.942, 9.813], [-8.31, 4.945, 9.813], [-4.616, 4.945, 9.813], [-12.003, 11.942, 9.813], [-0.923, 4.945, 9.813], [-10.162, 8.976, 10.262], [-6.459, 8.975, 10.267], [-2.77, 8.975, 10.269], [0.927, 1.971, 10.267], [-2.777, 1.975, 10.259], [-10.156, 13.508, 10.843], [-10.162, 6.525, 10.845], [-6.456, 6.525, 10.833], [0.92, 6.522, 10.83], [-2.767, 6.521, 10.845], [-10.158, 11.243, 11.001], [-6.456, 11.247, 10.981], [-6.462, 4.251, 10.987], [0.922, 4.241, 10.989], [-2.767, 4.242, 10.988], [-8.303, 7.725, 11.538], [-4.613, 7.713, 11.532], [-0.92, 7.708, 11.55], [-12.014, 7.704, 11.547], [-0.926, 0.705, 11.53], [-8.306, 10.014, 11.583], [-4.612, 10.013, 11.628], [-4.614, 3.014, 11.599], [-12.002, 10.014, 11.616], [-0.929, 2.99, 11.608], [-8.312, 12.462, 12.303], [-8.294, 5.51, 12.241], [-4.619, 5.499, 12.29], [2.749, 5.503, 12.285], [-0.91, 5.442, 12.209], [-10.168, 8.395, 12.765], [-6.439, 8.379, 12.785], [-2.799, 8.396, 12.789], [-13.882, 8.372, 12.778], [-2.735, 1.412, 12.772], [-10.126, 10.834, 13.238], [-6.452, 10.838, 13.206], [-6.429, 3.842, 13.208], [0.916, 3.816, 13.217], [-2.798, 3.848, 13.225], [-10.184, 13.041, 13.77], [-10.136, 6.065, 13.754], [-6.465, 6.064, 13.794], [0.94, 6.028, 13.839], [-2.77, 6.067, 13.745], [-8.287, 9.646, 13.85], [-4.602, 9.595, 13.916], [-4.615, 2.586, 13.875], [-12.001, 9.569, 13.882], [-0.944, 2.631, 13.906], [-8.318, 7.358, 14.094], [-4.613, 7.319, 14.16], [-0.907, 7.316, 13.928], [-12.028, 7.308, 14.054], [2.754, 7.339, 14.183], [-8.213, 11.798, 14.774], [-8.274, 4.804, 14.521], [-4.631, 4.813, 14.711], [-11.987, 11.744, 14.592], [-0.94, 4.857, 14.534], [-15.701, 16.966, 16.638], [-11.998, 14.923, 16.628], [-8.509, 13.735, 16.457], [-4.713, 11.381, 16.88], [-11.906, 19.288, 16.884], [-8.141, 17.748, 16.818], [-4.597, 15.19, 16.423], [-15.663, 20.872, 16.621], [-14.445, 14.713, 18.136], [-10.673, 12.99, 18.305], [-7.598, 10.951, 17.161], [-18.097, 16.264, 18.169], [-10.605, 17.155, 18.27], [-6.87, 15.492, 18.152], [-3.256, 13.562, 18.324], [-14.332, 18.986, 18.385], [-16.872, 18.433, 20.556], [-13.179, 16.684, 20.556], [-9.486, 14.935, 20.556], [-5.792, 13.185, 20.556], [-16.872, 14.06, 20.556], [-13.179, 12.311, 20.556], [-9.486, 10.562, 20.556], [-5.792, 8.812, 20.556], [-15.641, 16.392, 22.066], [-11.948, 14.643, 22.066], [-8.254, 12.894, 22.066], [-4.561, 11.145, 22.066], [-11.948, 19.016, 22.066], [-8.254, 17.267, 22.066], [-4.561, 15.518, 22.066], [-15.641, 20.765, 22.066], [-14.41, 14.352, 24.337], [-10.717, 12.602, 24.337], [-7.024, 10.853, 24.337], [-18.103, 16.101, 24.337], [-10.717, 16.975, 24.337], [-7.024, 15.226, 24.337], [-3.33, 13.477, 24.337], [-14.41, 18.724, 24.337], [-16.872, 18.433, 25.847], [-13.179, 16.684, 25.847], [-9.486, 14.935, 25.847], [-5.792, 13.185, 25.847], [-16.872, 14.06, 25.847], [-13.179, 12.311, 25.847], [-9.486, 10.562, 25.847], [-5.792, 8.812, 25.847]]}, "structure_relaxed_by_DFT": {"cell_angstrom": [[3.693, 6.997, 0.0], [-14.773, 6.997, 0.0], [0.0, 0.0, 31.347]], "elements": ["Ni", "Ni", "Ni", "Ni", "Ni", "Ni", "Ni", "Ni", "Ni", "Ni", "Si", "Si", "Si", "Si", "Si", "Si", "Si", "Si", "Si", "Si", "Ni", "Ni", "Ni", "Ni", "Ni", "Ni", "Ni", "Ni", "Ni", "Ni", "Ni", "Ni", "Ni", "Ni", "Ni", "Ni", "Ni", "Ni", "Ni", "Ni", "Si", "Si", "Si", "Si", "Si", "Si", "Si", "Si", "Si", "Si", "Ni", "Ni", "Ni", "Ni", "Ni", "Ni", "Ni", "Ni", "Ni", "Ni", "Ni", "Ni", "Ni", "Ni", "Ni", "Ni", "Ni", "Ni", "Ni", "Ni", "Si", "Si", "Si", "Si", "Si", "Si", "Si", "Si", "Si", "Si", "Ni", "Ni", "Ni", "Ni", "Ni", "Ni", "Ni", "Ni", "Ni", "Ni", "Ni", "Ni", "Ni", "Ni", "Ni", "Ni", "Ni", "Ni", "Ni", "Ni", "Si", "Si", "Si", "Si", "Si", "Si", "Si", "Si", "Si", "Si", "Ni", "Ni", "Ni", "Ni", "Ni", "Ni", "Ni", "Ni", "Ni", "Ni", "Sb", "Sb", "Sb", "Sb", "Sb", "Sb", "Sb", "Sb", "Sb", "Sb", "Sb", "Sb", "Sb", "Sb", "Sb", "Sb", "Sb", "Sb", "Sb", "Sb", "Sb", "Sb", "Sb", "Sb", "Sb", "Sb", "Sb", "Sb", "Sb", "Sb", "Sb", "Sb", "Sb", "Sb", "Sb", "Sb", "Sb", "Sb", "Sb", "Sb", "Sb", "Sb", "Sb", "Sb", "Sb", "Sb", "Sb", "Sb"], "positions_angstrom": [[-10.159, 9.152, 5.5], [-6.466, 9.152, 5.5], [-2.773, 9.152, 5.5], [0.921, 2.156, 5.5], [-2.773, 2.156, 5.5], [-13.852, 6.636, 6.156], [-10.159, 6.636, 6.156], [-6.466, 6.636, 6.156], [0.921, 6.636, 6.156], [-2.772, 6.636, 6.156], [-10.159, 11.343, 6.143], [-6.465, 11.343, 6.143], [-6.465, 4.346, 6.143], [0.921, 4.346, 6.143], [-2.772, 4.346, 6.143], [-8.312, 7.923, 6.118], [-4.619, 7.923, 6.118], [-0.926, 7.923, 6.118], [-12.006, 7.923, 6.118], [-0.926, 0.926, 6.118], [-8.312, 10.128, 6.807], [-4.619, 10.128, 6.807], [-4.619, 3.131, 6.807], [-12.005, 10.128, 6.807], [-0.926, 3.131, 6.807], [-8.312, 12.535, 7.31], [-8.312, 5.539, 7.31], [-4.619, 5.539, 7.31], [2.768, 5.539, 7.31], [-0.926, 5.539, 7.31], [-10.158, 8.48, 7.817], [-6.465, 8.48, 7.817], [-2.772, 8.48, 7.817], [-13.851, 8.48, 7.817], [-2.772, 1.484, 7.817], [-10.157, 10.957, 8.434], [-6.464, 10.957, 8.434], [-6.464, 3.96, 8.434], [0.922, 3.96, 8.434], [-2.771, 3.96, 8.434], [-10.159, 13.256, 8.528], [-10.159, 6.26, 8.528], [-6.465, 6.26, 8.528], [0.921, 6.26, 8.528], [-2.772, 6.26, 8.528], [-8.31, 9.693, 9.004], [-4.617, 9.693, 9.004], [-4.617, 2.696, 9.004], [-12.004, 9.693, 9.004], [-0.924, 2.696, 9.004], [-8.312, 7.434, 9.233], [-4.618, 7.434, 9.233], [-0.925, 7.434, 9.233], [-12.005, 7.434, 9.233], [2.768, 7.434, 9.233], [-8.31, 11.942, 9.813], [-8.31, 4.945, 9.813], [-4.616, 4.945, 9.813], [-12.003, 11.942, 9.813], [-0.923, 4.945, 9.813], [-10.16, 9.032, 10.284], [-6.459, 9.033, 10.287], [-2.768, 9.035, 10.291], [0.925, 2.035, 10.28], [-2.774, 2.033, 10.276], [-10.16, 13.535, 10.81], [-10.161, 6.548, 10.828], [-6.462, 6.553, 10.8], [0.916, 6.551, 10.803], [-2.776, 6.553, 10.818], [-10.16, 11.292, 11.033], [-6.46, 11.293, 11.005], [-6.459, 4.302, 11.03], [0.917, 4.294, 11.026], [-2.766, 4.297, 11.024], [-8.306, 7.754, 11.506], [-4.621, 7.756, 11.488], [-0.926, 7.742, 11.527], [-12.018, 7.743, 11.505], [-0.934, 0.737, 11.488], [-8.308, 10.048, 11.596], [-4.61, 10.054, 11.624], [-4.611, 3.056, 11.604], [-12.002, 10.049, 11.618], [-0.932, 3.028, 11.62], [-8.328, 12.526, 12.296], [-8.283, 5.561, 12.259], [-4.631, 5.57, 12.296], [2.747, 5.552, 12.277], [-0.915, 5.512, 12.217], [-10.168, 8.366, 12.768], [-6.443, 8.358, 12.779], [-2.808, 8.377, 12.787], [-13.892, 8.335, 12.757], [-2.739, 1.383, 12.76], [-10.13, 10.829, 13.23], [-6.463, 10.848, 13.186], [-6.437, 3.845, 13.22], [0.907, 3.805, 13.203], [-2.792, 3.848, 13.218], [-10.193, 13.024, 13.803], [-10.137, 6.082, 13.748], [-6.468, 6.042, 13.86], [0.93, 6.021, 13.861], [-2.768, 6.061, 13.781], [-8.29, 9.643, 13.849], [-4.616, 9.6, 13.881], [-4.607, 2.59, 13.857], [-12.016, 9.562, 13.856], [-0.945, 2.616, 13.897], [-8.304, 7.363, 14.116], [-4.62, 7.328, 14.173], [-0.913, 7.326, 13.964], [-12.038, 7.314, 14.058], [2.751, 7.326, 14.189], [-8.213, 11.79, 14.74], [-8.31, 4.794, 14.537], [-4.608, 4.804, 14.696], [-12.006, 11.724, 14.565], [-0.939, 4.827, 14.531], [-15.712, 16.94, 16.621], [-11.966, 14.941, 16.615], [-8.519, 13.712, 16.436], [-4.698, 11.402, 16.906], [-11.885, 19.317, 16.86], [-8.143, 17.786, 16.808], [-4.599, 15.191, 16.444], [-15.668, 20.897, 16.617], [-14.408, 14.729, 18.105], [-10.665, 13.008, 18.293], [-7.548, 10.954, 17.148], [-18.103, 16.256, 18.135], [-10.59, 17.199, 18.247], [-6.909, 15.493, 18.095], [-3.234, 13.554, 18.325], [-14.31, 19.013, 18.326], [-16.874, 18.42, 20.493], [-13.181, 16.671, 20.493], [-9.488, 14.922, 20.493], [-5.795, 13.172, 20.493], [-16.874, 14.047, 20.493], [-13.181, 12.298, 20.493], [-9.488, 10.549, 20.493], [-5.795, 8.8, 20.493], [-15.643, 16.379, 22.003], [-11.95, 14.63, 22.003], [-8.257, 12.881, 22.003], [-4.564, 11.132, 22.003], [-11.95, 19.003, 22.003], [-8.257, 17.254, 22.003], [-4.564, 15.505, 22.003], [-15.643, 20.752, 22.003], [-14.412, 14.338, 24.274], [-10.719, 12.589, 24.274], [-7.026, 10.84, 24.274], [-18.105, 16.088, 24.274], [-10.719, 16.962, 24.274], [-7.026, 15.213, 24.274], [-3.332, 13.464, 24.274], [-14.412, 18.711, 24.274], [-16.874, 18.42, 25.784], [-13.181, 16.671, 25.784], [-9.488, 14.922, 25.784], [-5.795, 13.172, 25.784], [-16.874, 14.047, 25.784], [-13.181, 12.298, 25.784], [-9.488, 10.549, 25.784], [-5.795, 8.8, 25.784]]}, "work_of_adhesion_is_capped": "The calculated work to part is larger than the metal's own work of cohesion, so the work of adhesion is the latter. The work to part is the interface's, and a margin of under about 0.1 J/m² doesn't settle which would break first.", "run_times": ["search of a film's placings with PET-MAD (168 atoms): 139 s on 16 vCPUs (AMD EPYC).", "r²SCAN+rVV10 relaxation of a slab, 5 runs (48 to 168 atoms): 76 to 878 s each on 16 vCPUs (AMD EPYC, Intel Xeon)."]}